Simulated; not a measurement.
{"formula": "Mg14HfZn", "space_group": "P-6m2", "property": "electric field gradients and quadrupole couplings", "method": {"name": "r²SCAN", "program": "dft", "known_error": "In our tests on 74 crystals, 83 quadrupole couplings of various elements lay typically 10% from the measured ones, and within 25% four times in five, though small ones can be far off."}, "notes": ["Spin–orbit coupling is left out, which can move the gradients at and beside Hf. In our tests it moved some heavy elements' by next to nothing, and Bi's in Bi₂Se₃ by over half."], "caution": "Some of these results are doubtful; see the notes after them.", "values": {"sites": null}, "structure": {"cell": {"a": 6.327, "c": 10.036}, "sites": [["Mg", "2g", 0, 0, 0.2423], ["Mg", "3j", 0.8286, 0.1714, 0], ["Mg", "3k", 0.8357, 0.1643, 0.5], ["Mg", "6n", 0.4948, 0.5052, 0.2543], ["Hf", "1c", "1/3", "2/3", 0], ["Zn", "1d", "1/3", "2/3", 0.5]], "relaxed_in": "r²SCAN", "starting_structure": "a calculated one from the Alexandria database"}, "ground_state": {"method": "r²SCAN", "program": "dft", "energy_above_hull_meV_per_atom": 73, "magnetic_order": "none"}, "notes_on_the_results": {"notes": ["The gradients are for atoms at rest. Vzz is the tensor's principal value of largest size, in 10²¹ V/m², and η its asymmetry. C_Q is the size of eQVzz/h, for ⁶⁷Zn, which has spin 5/2 and Q = +122 mb (Stone, IAEA, INDC(NDS)-0833, 2021). A site's number counts its element's sites in the structure's order. None is given as a value, since a gradient at Zn didn't settle.", "The gradient at Zn didn't settle, since its Vzz of about +0.53 changes by 0.14 on a coarser mesh of k-points.", "Vzz at other sites: Mg1 −0.21, Mg2 −1.75, Mg3 −0.36, Mg4 −0.73, Hf +3.54.", "At another element's site that isn't called unsure, a coarser mesh of k-points may change the gradient by up to a quarter, or by 0.04 × 10²¹ V/m² where it is small.", "The remaining notes are on the crystal's structure and ground state.", "Another structure of this formula, one from the Materials Project in space group Amm2, lies 6 meV per atom below the crystal."]}, "run_times": {"this_property": ["r²SCAN single point with electric field gradients (16 atoms, 700 k-points): 11 s on 16 vCPUs (AMD EPYC).", "r²SCAN single point with electric field gradients (16 atoms, 320 k-points): 25 s on 4 vCPUs (AMD EPYC).", "Together these used 4.6 vCPU-minutes."]}}